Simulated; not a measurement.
{"formula": "NiPtHfO6", "space_group": "P4_2nm", "property": "altermagnetism and spin splitting", "method": {"name": "r²SCAN+U (U = 2.4 eV on Ni)", "program": "dft", "known_error": "Its classing of a given order agreed with a second analysis for all 137 antiferromagnets in our tests, so it is as sure as the calculated order and structure."}, "notes": ["The values leave out spin–orbit coupling.", "The remaining notes are on the crystal's structure and ground state.", "With spin–orbit coupling a gap in r²SCAN+U is usually too narrow, so it needn't be nearer the real one than the gap without.", "The magnetic orders were compared without spin–orbit coupling, which is strong on Pt, and can change which is lowest.", "r²SCAN+U can choose the wrong magnetic order, or give one to a crystal that really has none."], "caution": "The crystal's structure or ground state is in some doubt; see the notes after the results.", "values": {"is_altermagnet": false, "largest_spin_moment_within_a_sphere_μB": 1.56, "best_other_order_less_best_altermagnet_meV_per_magnetic_atom": -84}, "structure": {"cell": {"a": 4.652, "c": 9.34}, "sites": [["Ni", "2a", 0, 0, 0], ["Pt", "2a", 0, 0, 0.3356], ["Hf", "2a", 0, 0, 0.6661], ["O", "4c", 0.1886, 0.1886, 0.1727], ["O", "4c", 0.1979, 0.1979, 0.4954], ["O", "4c", 0.2088, 0.2088, 0.8342]], "relaxed_in": "r²SCAN+U (U = 2.4 eV on Ni)", "starting_structure": "a calculated one from the Alexandria database"}, "ground_state": {"method": "r²SCAN+U", "program": "dft", "energy_above_hull_meV_per_atom": 128, "magnetic_order": "antiferromagnetic"}, "notes_on_the_results": {"notes": ["In the calculated order, spins are opposed in all of the Ni–Ni pairs at 4.65 Å and in half at 5.71 Å. The real crystal's pattern can be another.", "It isn't an altermagnet, since a translation takes one spin's atoms to the other's, which makes the two spins' bands the same at every k-point. Of the orders that were searched, the best altermagnet lies 84 meV per Ni higher. That compares the best order of each sort on the structure and k-points of the search's rougher runs, and so leaves out what each gains by relaxing.", "The remaining notes are on the crystal's structure and ground state.", "The crystal has moments on Pt, which has no U, and in our tests on such compounds so narrow a gap in r²SCAN+U was typically a seventh of HSE06's."]}}